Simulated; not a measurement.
{"conductor": "Pt (fcc)", "space_group": "Fm-3m (225)", "shape": "a free-standing (111) film", "atoms_in_the_bare_cut's_repeat": "Pt13", "nominal_thickness_nm_at_PBEsol's_lattice": 2.94, "series": ["The (111) films of Pt (fcc)", "Conductors' bare films of about 3 nm in thickness"], "about": "The ballistic conductance counts the channels that are open along the current, with the atoms at rest. It's the most that this perfect periodic structure could pass, with ideal contacts, and isn't a resistivity: a real line conducts far less once it's longer than a mean free path, and roughness can scatter its surface's states most.", "method": "Plane-wave PAW DFT in VASP, in PBEsol, r²SCAN, RPBE and PBEsol+SOC, at 450 eV, with the datasets Pt, about 15 Å of vacuum and no dipole correction. The structure is PBEsol's, and in r²SCAN and RPBE it's scaled evenly to that method's own bulk volume, without being relaxed again. PBEsol+SOC adds spin–orbit coupling to PBEsol's converged potential, without further self-consistency. The self-consistent run, which gives the work function, has a Gaussian smearing of 0.06 eV, and k-points that span 60 Å or more. In its fixed potential we took the bands and their slopes at 798 k-points in PBEsol, on a mesh that is 2 times as fine near the Fermi level. Our own script then continued each level linearly across its cell of that mesh, found the chemical potential at 300 K, and averaged the number of open channels over the electrons' energies. The bulk's values are calculated likewise, along the same direction. The nominal thickness is that of a layer that holds the conductor's atoms at the bulk's mean volume for an atom. The excess energy is at 0 K, over as much of the bulk crystal as its atoms make. 1 fΩ m² is 10⁻¹⁵ Ω m², and one quantum is 77.5 µS.", "structure_found_by": "It's a flat cut through the crystal. It keeps PBEsol's bulk lattice along its plane, in the shortest repeat. PBEsol relaxed all its atoms, both as cut and from a shaken start with no symmetry. The shaken one ended no lower, to within 6 meV, so PBEsol then relaxed the other. Longer repeats and other packings weren't searched, so it needn't be the lowest form, and a real film might reconstruct or break up. PBEsol's relaxation has 0.1 eV of smearing, and k-points that span 40 Å or more. With those it also tried a start with parallel moments and one with mixed signs. No moment of 0.1 μB stayed that lowers the cell by 3 meV, so the final runs start with no spin.", "tests": "Our sums gave free electrons' exact conductance within 1% in one, two and three dimensions, but they can miscount at a node or a small gap, usually upwards, unless the mesh there is very fine. Several metals' bulk conductances are within about 1% of those that a second code, our DFT code, gave by another method, and CoSi's and CuAl2's within 3%. A finer mesh moved most tested bulks' by at most about 1%. In seven films, of Cu, Ru, Mo, NiAl, MoP, CoSi and NbAs, a cutoff of 600 eV, 5 Å more vacuum, denser k-points or a finer mesh for the bands moved r²SCAN's conductance by at most 1.1%, its excess energy by 0.4% and its work function by 0.03 eV (0.7%). ", "lab_check": "The conductance hasn't been checked against measurements. The work functions missed our check, on 24 clean faces of ten elements, in films of 1.5 nm or more, against Derry, Kern and Worth's recommended values (as arXiv:1902.07811 quotes them). On average r²SCAN's were 0.28 eV (5.9%) off, PBEsol's 0.20 eV (4.2%) and RPBE's 0.41 eV (8.7%), mostly too low, where our mark was 5%. Their changes between faces were 38 to 43% off, against a mark of 35%, though about 89% had the right sign.", "results": {"PBEsol": {"ballistic_conductance_along": {"[10-1]": {"in_quanta_of_2e2_over_h_per_nm_of_width": 70.4, "per_area_of_the_cross_section_per_fOhm_m2": 1.86, "the_bulk's_per_fOhm_m2": 2.14, "over_the_bulk's": 0.868, "quanta_with_the_chemical_potential_shifted_by_eV": {"-0.2": 71.5, "-0.1": 74.4, "+0.1": 60.6, "+0.2": 52.0}, "conductivity_over_the_bulk's_if_all_states_had_one_lifetime": 0.7}, "[1-21]": {"in_quanta_of_2e2_over_h_per_nm_of_width": 68.1, "per_area_of_the_cross_section_per_fOhm_m2": 1.8, "the_bulk's_per_fOhm_m2": 2.17, "over_the_bulk's": 0.829, "quanta_with_the_chemical_potential_shifted_by_eV": {"-0.2": 69.5, "-0.1": 72.1, "+0.1": 58.0, "+0.2": 48.9}, "conductivity_over_the_bulk's_if_all_states_had_one_lifetime": 0.7}}, "density_of_states_at_the_chemical_potential_per_eV_and_atom_of_the_conductor": 2.13, "the_bulk's_density_of_states": 2.0, "work_function_eV": 5.87, "excess_energy_eV_per_atom": 0.117, "excess_energy_per_nominal_surface_J_m2": 1.84}, "r²SCAN": {"lengths_scaled_by": 1.0068, "ballistic_conductance_along": {"[10-1]": {"in_quanta_of_2e2_over_h_per_nm_of_width": 68.0, "per_area_of_the_cross_section_per_fOhm_m2": 1.78, "the_bulk's_per_fOhm_m2": 2.03, "over_the_bulk's": 0.876, "quanta_with_the_chemical_potential_shifted_by_eV": {"-0.2": 70.3, "-0.1": 72.2, "+0.1": 58.3, "+0.2": 50.8}, "conductivity_over_the_bulk's_if_all_states_had_one_lifetime": 0.717}, "[1-21]": {"in_quanta_of_2e2_over_h_per_nm_of_width": 65.7, "per_area_of_the_cross_section_per_fOhm_m2": 1.72, "the_bulk's_per_fOhm_m2": 2.06, "over_the_bulk's": 0.835, "quanta_with_the_chemical_potential_shifted_by_eV": {"-0.2": 68.1, "-0.1": 69.9, "+0.1": 55.6, "+0.2": 47.7}, "conductivity_over_the_bulk's_if_all_states_had_one_lifetime": 0.717}}, "density_of_states_at_the_chemical_potential_per_eV_and_atom_of_the_conductor": 2.05, "the_bulk's_density_of_states": 1.97, "work_function_eV": 5.78, "excess_energy_eV_per_atom": 0.109, "excess_energy_per_nominal_surface_J_m2": 1.68}, "RPBE": {"lengths_scaled_by": 1.0189, "ballistic_conductance_along": {"[10-1]": {"in_quanta_of_2e2_over_h_per_nm_of_width": 68.1, "per_area_of_the_cross_section_per_fOhm_m2": 1.76, "the_bulk's_per_fOhm_m2": 2.01, "over_the_bulk's": 0.876, "quanta_with_the_chemical_potential_shifted_by_eV": {"-0.2": 69.5, "-0.1": 72.7, "+0.1": 57.5, "+0.2": 48.4}, "conductivity_over_the_bulk's_if_all_states_had_one_lifetime": 0.703}, "[1-21]": {"in_quanta_of_2e2_over_h_per_nm_of_width": 65.8, "per_area_of_the_cross_section_per_fOhm_m2": 1.7, "the_bulk's_per_fOhm_m2": 2.04, "over_the_bulk's": 0.834, "quanta_with_the_chemical_potential_shifted_by_eV": {"-0.2": 67.5, "-0.1": 70.4, "+0.1": 54.8, "+0.2": 45.3}, "conductivity_over_the_bulk's_if_all_states_had_one_lifetime": 0.703}}, "density_of_states_at_the_chemical_potential_per_eV_and_atom_of_the_conductor": 2.31, "the_bulk's_density_of_states": 2.21, "work_function_eV": 5.56, "excess_energy_eV_per_atom": 0.085, "excess_energy_per_nominal_surface_J_m2": 1.28}, "PBEsol+SOC": {"ballistic_conductance_along": {"[10-1]": {"in_quanta_of_2e2_over_h_per_nm_of_width": 58.7, "per_area_of_the_cross_section_per_fOhm_m2": 1.55, "the_bulk's_per_fOhm_m2": 1.76, "over_the_bulk's": 0.878, "quanta_with_the_chemical_potential_shifted_by_eV": {"-0.2": 62.8, "-0.1": 64.3, "+0.1": 51.2, "+0.2": 46.6}, "conductivity_over_the_bulk's_if_all_states_had_one_lifetime": 0.732}, "[1-21]": {"in_quanta_of_2e2_over_h_per_nm_of_width": 56.8, "per_area_of_the_cross_section_per_fOhm_m2": 1.5, "the_bulk's_per_fOhm_m2": 1.77, "over_the_bulk's": 0.843, "quanta_with_the_chemical_potential_shifted_by_eV": {"-0.2": 61.2, "-0.1": 62.3, "+0.1": 48.9, "+0.2": 44.1}, "conductivity_over_the_bulk's_if_all_states_had_one_lifetime": 0.732}}, "density_of_states_at_the_chemical_potential_per_eV_and_atom_of_the_conductor": 1.81, "the_bulk's_density_of_states": 1.74}}, "agreement_on_the_conductance_per_area": {"[10-1]": {"range_across_methods_as_percent_of_their_mean": 18, "it_is": "below the bulk's in every method"}, "[1-21]": {"range_across_methods_as_percent_of_their_mean": 18, "it_is": "below the bulk's in every method"}}, "inside_the_film": {"about": "In PBEsol. The shares of the conductance along [10-1] weigh each state by its projections on the atoms' spheres, which favour d orbitals.", "layers": 13, "spacings_of_the_top_layers_in_the_bulk_and_here_A": [[2.262, 2.279], [2.262, 2.252], [2.262, 2.254]], "percent_of_the_conductance_by_layer_from_the_top": [["Pt", 7.3], ["Pt", 8.4], ["Pt", 7.7], ["Pt", 7.6], ["Pt", 7.5], ["Pt", 7.6], ["Pt", 7.7], ["Pt", 7.6], ["Pt", 7.5], ["Pt", 7.6], ["Pt", 7.7], ["Pt", 8.4], ["Pt", 7.3]]}, "structure_in_PBEsol": {"repeat_A": [[2.7698, 0.0, 0.0], [1.3849, 2.3988, 0.0]], "currents'_directions": {"[10-1]": [1.0, 0.0, 0.0], "[1-21]": [0.0, -1.0, 0.0]}, "atoms_A": [["Pt", 0.0, 0.0, 7.475], ["Pt", 2.77, 1.599, 9.755], ["Pt", 1.385, 0.8, 12.007], ["Pt", 0.0, 0.0, 14.26], ["Pt", 2.77, 1.599, 16.523], ["Pt", 1.385, 0.8, 18.788], ["Pt", 0.0, 0.0, 21.05], ["Pt", 2.77, 1.599, 23.312], ["Pt", 1.385, 0.8, 25.577], ["Pt", 0.0, 0.0, 27.84], ["Pt", 2.77, 1.599, 30.093], ["Pt", 1.385, 0.8, 32.345], ["Pt", 0.0, 0.0, 34.625]]}, "run_times": ["PBEsol relaxation of a bulk crystal, in VASP, 2 runs (1 atoms): 8 to 11 s each on 16 vCPUs (AMD EPYC).", "PBEsol bands of a bulk crystal, in VASP (1 atoms): 111 s on 16 vCPUs (AMD EPYC).", "r²SCAN relaxation of a bulk crystal, in VASP, 2 runs (1 atoms): 14 to 28 s each on 16 vCPUs (AMD EPYC).", "r²SCAN bands of a bulk crystal, in VASP (1 atoms): 319 s on 16 vCPUs (AMD EPYC).", "RPBE relaxation of a bulk crystal, in VASP, 2 runs (1 atoms): 6 to 22 s each on 16 vCPUs (AMD EPYC).", "RPBE bands of a bulk crystal, in VASP (1 atoms): 39 s on 16 vCPUs (AMD EPYC).", "PBEsol bands with spin–orbit coupling of a bulk crystal, in VASP (1 atoms): 564 s on 16 vCPUs (AMD EPYC).", "PBEsol relaxation of a film, in VASP, 3 runs (13 atoms): 107 to 1,318 s each on 16 vCPUs (AMD EPYC, Intel Xeon).", "PBEsol single point of a film, in VASP, 2 runs (13 atoms): 379 to 405 s each on 16 vCPUs (AMD EPYC, Intel Xeon).", "PBEsol bands of a film, in VASP (13 atoms): 2,021 s on 16 vCPUs (Intel Xeon).", "PBEsol single point of a bulk crystal, in VASP (1 atoms): 41 s on 16 vCPUs (AMD EPYC).", "r²SCAN bands of a film, in VASP (13 atoms): 3,714 s on 16 vCPUs (AMD EPYC).", "r²SCAN single point of a bulk crystal, in VASP (1 atoms): 48 s on 16 vCPUs (AMD EPYC).", "RPBE bands of a film, in VASP (13 atoms): 2,067 s on 16 vCPUs (AMD EPYC).", "RPBE single point of a bulk crystal, in VASP (1 atoms): 27 s on 16 vCPUs (Intel Xeon).", "PBEsol bands with spin–orbit coupling of a film, in VASP (13 atoms): 16,376 s on 16 vCPUs (AMD EPYC)."]}